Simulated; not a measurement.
{"formula": "Nb5B2As", "space_group": "I4/mcm", "property": "Bader charges", "method": {"name": "r²SCAN, with Bader's analysis of the density", "program": "our DFT code", "known_error": "In our tests on over 100 crystals, our DFT code's and VASP's mean charges of an element differed by 0.01 e in the median, and by about 0.3 e at most, in perchlorates, where our DFT code's match a calculation with all the electrons."}, "notes": ["Sites are numbered by element in the order of the structure's list, and are given only where an element's atoms differ by 0.05 e or more.", "A Bader charge is not an oxidation state: in a salt it's usually smaller, and in an alloy it also counts how the atoms share the space.", "Our own script averages the atoms' charges, and gives any maximum of the density on a bond between two like atoms of a non-metal or metalloid to those atoms.", "Electrons between the atoms, as in an electride, count as an atom's unless the density has a maximum there."], "values": {"mean_charges_e": {"Nb": 0.86, "B": -1.36, "As": -1.56}, "charges_of_unlike_sites_e": {"Nb1": 0.7, "Nb2": 0.9}, "mean_basin_volumes_Å3": {"Nb": 14.5, "B": 11.3, "As": 19.1}}, "structure": {"cell": {"a": 6.266, "c": 11.655}, "sites": [["Nb", "4c", 0, 0, 0], ["Nb", "16l", 0.1668, 0.6668, 0.1375], ["B", "8h", 0.3851, 0.8851, 0], ["As", "4a", 0, 0, 0.25]], "relaxed_in": "r²SCAN", "starting_structure": "a calculated one from the Alexandria database"}, "ground_state": {"method": "r²SCAN", "program": "our DFT code", "energy_above_hull_meV_per_atom": 0, "magnetic_order": "none"}, "run_times": {"this_property": ["Our DFT code, r²SCAN single point with Bader charges (16 atoms, 432 k-points): 41 s on 4 vCPUs (AMD EPYC)."]}}